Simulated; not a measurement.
{"formula": "LiRuTeO6", "space_group": "P4_2nm", "property": "altermagnetism and spin splitting", "method": {"name": "r²SCAN", "program": "dft", "known_error": "Its classing of a given order agreed with a second analysis for all 137 antiferromagnets in our tests, so it is as sure as the calculated order and structure."}, "notes": ["The values leave out spin–orbit coupling.", "The remaining notes are on the crystal's structure and ground state.", "The magnetic orders were compared without spin–orbit coupling, which is strong on Ru, and can change which is lowest.", "r²SCAN can choose the wrong magnetic order, or give one to a crystal that really has none."], "caution": "The crystal's structure or ground state is in some doubt; see the notes after the results.", "structure": {"cell": {"a": 4.628, "c": 8.897}, "sites": [["Li", "2a", 0, 0, 0], ["Ru", "2a", 0, 0, 0.3275], ["Te", "2a", 0, 0, 0.6689], ["O", "4c", 0.1871, 0.1871, 0.4991], ["O", "4c", 0.2036, 0.2036, 0.1717], ["O", "4c", 0.1995, 0.1995, 0.8259]], "relaxed_in": "r²SCAN", "starting_structure": "a calculated one from the Alexandria database"}, "values": {"is_altermagnet": false, "largest_spin_moment_within_a_sphere_μB": 1.49, "best_other_order_less_best_altermagnet_meV_per_magnetic_atom": -20}, "ground_state": {"method": "r²SCAN", "program": "dft", "energy_above_hull_meV_per_atom": 2, "magnetic_order": "antiferromagnetic"}, "notes_on_the_results": {"notes": ["In the calculated order, spins are opposed in all of the Ru–Ru pairs at 4.63 Å and in half at 5.52 Å. The real crystal's pattern can be another.", "It isn't an altermagnet, since a translation takes one spin's atoms to the other's, which makes the two spins' bands the same at every k-point. Of the orders that were searched, the best altermagnet lies 20 meV per Ru higher. That compares the best order of each sort on the structure and k-points of the search's rougher runs, and so leaves out what each gains by relaxing.", "The remaining notes are on the crystal's structure and ground state.", "Without a U, the gap in r²SCAN of a compound with moments on an open d shell can be several times too narrow."]}}